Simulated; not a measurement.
{"formula": "CaSeO4", "space_group": "P2_1/c", "property": "infrared spectrum", "method": {"name": "r²SCAN, from the harmonic vibrations at Γ and the Born charges", "program": "dft", "known_error": "In our tests of r²SCAN on 200 measured infrared and Raman lines of 41 crystals, half of the frequencies were within 1.6% and nine in ten within 7%, soft ones worst, but no intensity was compared with a measurement."}, "notes": ["By symmetry, the optical modes are 18Ag + 18Bg, seen in Raman spectra alone; and 17Au + 16Bu, seen in infrared spectra alone.", "Only a few kinds of bond are examined in naming a mode's motion, so it may also stretch others.", "The lines are at their harmonic, transverse frequencies. Stability away from Γ wasn't calculated. Intensities are areas, averaged over directions and for a mole of the formula as it's written. A relative one has the largest as 100, and is null where symmetry forbids the line. Brackets give the direction of the field that is absorbed. Only the main shares of the kinetic energy are given.", "The remaining notes are on the crystal's structure and ground state.", "A real form can lie above another if it is made at high pressure or temperature. DFT can also misrank two forms, as r²SCAN puts rutile above anatase, and hcp Co above bcc.", "The gap in r²SCAN is typically 20 to 30% too narrow, by our tests."], "caution": "Some of these results are doubtful; see the notes after them.", "values": {"infrared_active_lines": 33, "strongest_line_cm-1": 868, "its_intensity_km_per_mol": 443, "total_intensity_km_per_mol": 2749, "highest_polar_longitudinal_frequency_cm-1": 953, "lines": [{"frequency_cm-1": 72, "symmetry": "Bg", "relative_intensity": null, "raman_active": true, "kinetic_energy": "O 75%, Ca 18%", "motion": "turns SeO₄ groups"}, {"frequency_cm-1": 85, "symmetry": "Bu (⊥ b)", "relative_intensity": 4, "raman_active": false, "kinetic_energy": "O 46%, Se 33%, Ca 22%"}, {"frequency_cm-1": 91, "symmetry": "Ag", "relative_intensity": null, "raman_active": true, "kinetic_energy": "O 41%, Se 38%, Ca 21%", "motion": "shifts SeO₄ groups"}, {"frequency_cm-1": 98, "symmetry": "Au (∥ b)", "relative_intensity": 1, "raman_active": false, "kinetic_energy": "O 43%, Se 34%, Ca 23%", "motion": "shifts SeO₄ groups"}, {"frequency_cm-1": 108, "symmetry": "Ag", "relative_intensity": null, "raman_active": true, "kinetic_energy": "Se 49%, O 34%, Ca 17%", "motion": "shifts SeO₄ groups"}, {"frequency_cm-1": 118, "symmetry": "Bg", "relative_intensity": null, "raman_active": true, "kinetic_energy": "O 45%, Se 35%, Ca 20%"}, {"frequency_cm-1": 118, "symmetry": "Au (∥ b)", "relative_intensity": 4, "raman_active": false, "kinetic_energy": "O 48%, Se 31%, Ca 21%"}, {"frequency_cm-1": 124, "symmetry": "Bg", "relative_intensity": null, "raman_active": true, "kinetic_energy": "O 66%, Se 23%"}, {"frequency_cm-1": 125, "symmetry": "Ag", "relative_intensity": null, "raman_active": true, "kinetic_energy": "Se 51%, O 39%", "motion": "shifts SeO₄ groups"}, {"frequency_cm-1": 128, "symmetry": "Au (∥ b)", "relative_intensity": 0, "raman_active": false, "kinetic_energy": "O 58%, Ca 22%, Se 20%"}, {"frequency_cm-1": 135, "symmetry": "Bg", "relative_intensity": null, "raman_active": true, "kinetic_energy": "O 45%, Se 38%, Ca 17%"}, {"frequency_cm-1": 139, "symmetry": "Ag", "relative_intensity": null, "raman_active": true, "kinetic_energy": "O 67%, Ca 20%", "motion": "turns SeO₄ groups"}, {"frequency_cm-1": 142, "symmetry": "Bg", "relative_intensity": null, "raman_active": true, "kinetic_energy": "Ca 38%, O 35%, Se 28%"}, {"frequency_cm-1": 143, "symmetry": "Bu (⊥ b)", "relative_intensity": 7, "raman_active": false, "kinetic_energy": "O 89%", "motion": "turns SeO₄ groups"}, {"frequency_cm-1": 158, "symmetry": "Bu (⊥ b)", "relative_intensity": 9, "raman_active": false, "kinetic_energy": "O 56%, Se 27%, Ca 17%"}, {"frequency_cm-1": 163, "symmetry": "Ag", "relative_intensity": null, "raman_active": true, "kinetic_energy": "Ca 52%, O 42%"}, {"frequency_cm-1": 165, "symmetry": "Au (∥ b)", "relative_intensity": 0, "raman_active": false, "kinetic_energy": "Ca 68%, O 17%"}, {"frequency_cm-1": 171, "symmetry": "Ag", "relative_intensity": null, "raman_active": true, "kinetic_energy": "Ca 71%, O 25%"}, {"frequency_cm-1": 184, "symmetry": "Bu (⊥ b)", "relative_intensity": 30, "raman_active": false, "kinetic_energy": "Ca 66%, O 21%"}, {"frequency_cm-1": 187, "symmetry": "Bg", "relative_intensity": null, "raman_active": true, "kinetic_energy": "O 44%, Ca 34%, Se 22%"}, {"frequency_cm-1": 188, "symmetry": "Au (∥ b)", "relative_intensity": 24, "raman_active": false, "kinetic_energy": "O 58%, Ca 37%"}, {"frequency_cm-1": 189, "symmetry": "Bg", "relative_intensity": null, "raman_active": true, "kinetic_energy": "Ca 45%, O 35%, Se 20%"}, {"frequency_cm-1": 190, "symmetry": "Ag", "relative_intensity": null, "raman_active": true, "kinetic_energy": "Ca 67%, O 28%"}, {"frequency_cm-1": 192, "symmetry": "Bu (⊥ b)", "relative_intensity": 57, "raman_active": false, "kinetic_energy": "Ca 76%, O 20%"}, {"frequency_cm-1": 196, "symmetry": "Au (∥ b)", "relative_intensity": 4, "raman_active": false, "kinetic_energy": "Ca 50%, O 48%"}, {"frequency_cm-1": 206, "symmetry": "Ag", "relative_intensity": null, "raman_active": true, "kinetic_energy": "O 61%, Ca 32%"}, {"frequency_cm-1": 212, "symmetry": "Au (∥ b)", "relative_intensity": 14, "raman_active": false, "kinetic_energy": "O 54%, Ca 33%"}, {"frequency_cm-1": 212, "symmetry": "Bu (⊥ b)", "relative_intensity": 10, "raman_active": false, "kinetic_energy": "Ca 52%, O 45%"}, {"frequency_cm-1": 214, "symmetry": "Bg", "relative_intensity": null, "raman_active": true, "kinetic_energy": "Ca 60%, O 36%"}, {"frequency_cm-1": 226, "symmetry": "Au (∥ b)", "relative_intensity": 0, "raman_active": false, "kinetic_energy": "O 73%, Ca 18%", "motion": "turns SeO₄ groups"}, {"frequency_cm-1": 234, "symmetry": "Bg", "relative_intensity": null, "raman_active": true, "kinetic_energy": "Ca 48%, O 43%"}, {"frequency_cm-1": 238, "symmetry": "Bu (⊥ b)", "relative_intensity": 3, "raman_active": false, "kinetic_energy": "O 88%", "motion": "turns SeO₄ groups"}, {"frequency_cm-1": 240, "symmetry": "Ag", "relative_intensity": null, "raman_active": true, "kinetic_energy": "O 93%", "motion": "turns SeO₄ groups"}, {"frequency_cm-1": 306, "symmetry": "Bu (⊥ b)", "relative_intensity": 2, "raman_active": false, "kinetic_energy": "O 96%", "motion": "bends SeO₄ groups"}, {"frequency_cm-1": 314, "symmetry": "Au (∥ b)", "relative_intensity": 0, "raman_active": false, "kinetic_energy": "O 89%", "motion": "bends SeO₄ groups"}, {"frequency_cm-1": 322, "symmetry": "Bg", "relative_intensity": null, "raman_active": true, "kinetic_energy": "O 98%", "motion": "bends SeO₄ groups"}, {"frequency_cm-1": 341, "symmetry": "Ag", "relative_intensity": null, "raman_active": true, "kinetic_energy": "O 95%", "motion": "bends SeO₄ groups"}, {"frequency_cm-1": 359, "symmetry": "Au (∥ b)", "relative_intensity": 25, "raman_active": false, "kinetic_energy": "O 80%, Se 19%", "motion": "bends SeO₄ groups"}, {"frequency_cm-1": 368, "symmetry": "Ag", "relative_intensity": null, "raman_active": true, "kinetic_energy": "O 93%", "motion": "bends SeO₄ groups"}, {"frequency_cm-1": 385, "symmetry": "Ag", "relative_intensity": null, "raman_active": true, "kinetic_energy": "O 86%", "motion": "bends SeO₄ groups"}, {"frequency_cm-1": 387, "symmetry": "Bu (⊥ b)", "relative_intensity": 5, "raman_active": false, "kinetic_energy": "O 91%", "motion": "bends SeO₄ groups"}, {"frequency_cm-1": 397, "symmetry": "Bg", "relative_intensity": null, "raman_active": true, "kinetic_energy": "O 94%", "motion": "bends SeO₄ groups"}, {"frequency_cm-1": 401, "symmetry": "Au (∥ b)", "relative_intensity": 12, "raman_active": false, "kinetic_energy": "O 93%", "motion": "bends SeO₄ groups"}, {"frequency_cm-1": 407, "symmetry": "Bu (⊥ b)", "relative_intensity": 42, "raman_active": false, "kinetic_energy": "O 80%, Se 19%", "motion": "bends SeO₄ groups"}, {"frequency_cm-1": 418, "symmetry": "Ag", "relative_intensity": null, "raman_active": true, "kinetic_energy": "O 80%, Se 20%", "motion": "bends SeO₄ groups"}, {"frequency_cm-1": 424, "symmetry": "Bg", "relative_intensity": null, "raman_active": true, "kinetic_energy": "O 84%", "motion": "bends SeO₄ groups"}, {"frequency_cm-1": 432, "symmetry": "Au (∥ b)", "relative_intensity": 2, "raman_active": false, "kinetic_energy": "O 89%", "motion": "bends SeO₄ groups"}, {"frequency_cm-1": 434, "symmetry": "Bu (⊥ b)", "relative_intensity": 0, "raman_active": false, "kinetic_energy": "O 85%", "motion": "bends SeO₄ groups"}, {"frequency_cm-1": 449, "symmetry": "Bg", "relative_intensity": null, "raman_active": true, "kinetic_energy": "O 81%", "motion": "bends SeO₄ groups"}, {"frequency_cm-1": 452, "symmetry": "Bu (⊥ b)", "relative_intensity": 39, "raman_active": false, "kinetic_energy": "O 74%, Se 24%", "motion": "bends SeO₄ groups"}, {"frequency_cm-1": 469, "symmetry": "Ag", "relative_intensity": null, "raman_active": true, "kinetic_energy": "O 76%, Se 22%", "motion": "bends SeO₄ groups"}, {"frequency_cm-1": 477, "symmetry": "Bg", "relative_intensity": null, "raman_active": true, "kinetic_energy": "O 82%, Se 16%", "motion": "bends SeO₄ groups"}, {"frequency_cm-1": 482, "symmetry": "Au (∥ b)", "relative_intensity": 0, "raman_active": false, "kinetic_energy": "O 78%, Se 20%", "motion": "bends SeO₄ groups"}, {"frequency_cm-1": 840, "symmetry": "Au (∥ b)", "relative_intensity": 89, "raman_active": false, "kinetic_energy": "O 83%, Se 17%", "motion": "stretches Se–O antisymmetrically"}, {"frequency_cm-1": 842, "symmetry": "Bu (⊥ b)", "relative_intensity": 26, "raman_active": false, "kinetic_energy": "O 85%", "motion": "stretches Se–O"}, {"frequency_cm-1": 853, "symmetry": "Bg", "relative_intensity": null, "raman_active": true, "kinetic_energy": "O 96%", "motion": "stretches Se–O"}, {"frequency_cm-1": 854, "symmetry": "Ag", "relative_intensity": null, "raman_active": true, "kinetic_energy": "O 84%, Se 16%", "motion": "stretches Se–O antisymmetrically"}, {"frequency_cm-1": 856, "symmetry": "Au (∥ b)", "relative_intensity": 26, "raman_active": false, "kinetic_energy": "O 94%", "motion": "stretches Se–O"}, {"frequency_cm-1": 858, "symmetry": "Ag", "relative_intensity": null, "raman_active": true, "kinetic_energy": "O 93%", "motion": "stretches Se–O"}, {"frequency_cm-1": 859, "symmetry": "Bu (⊥ b)", "relative_intensity": 4, "raman_active": false, "kinetic_energy": "O 92%", "motion": "stretches Se–O"}, {"frequency_cm-1": 868, "symmetry": "Bu (⊥ b)", "relative_intensity": 100, "raman_active": false, "kinetic_energy": "O 82%, Se 18%", "motion": "stretches Se–O antisymmetrically"}, {"frequency_cm-1": 868, "symmetry": "Ag", "relative_intensity": null, "raman_active": true, "kinetic_energy": "O 81%, Se 19%", "motion": "stretches Se–O antisymmetrically"}, {"frequency_cm-1": 872, "symmetry": "Au (∥ b)", "relative_intensity": 0, "raman_active": false, "kinetic_energy": "O 80%, Se 20%", "motion": "stretches Se–O antisymmetrically"}, {"frequency_cm-1": 880, "symmetry": "Bg", "relative_intensity": null, "raman_active": true, "kinetic_energy": "O 80%, Se 20%", "motion": "stretches Se–O antisymmetrically"}, {"frequency_cm-1": 895, "symmetry": "Ag", "relative_intensity": null, "raman_active": true, "kinetic_energy": "O 83%, Se 17%", "motion": "stretches Se–O antisymmetrically"}, {"frequency_cm-1": 903, "symmetry": "Bu (⊥ b)", "relative_intensity": 78, "raman_active": false, "kinetic_energy": "O 80%, Se 20%", "motion": "stretches Se–O antisymmetrically"}, {"frequency_cm-1": 903, "symmetry": "Bg", "relative_intensity": null, "raman_active": true, "kinetic_energy": "O 79%, Se 21%", "motion": "stretches Se–O antisymmetrically"}, {"frequency_cm-1": 910, "symmetry": "Bg", "relative_intensity": null, "raman_active": true, "kinetic_energy": "O 81%, Se 19%", "motion": "stretches Se–O antisymmetrically"}, {"frequency_cm-1": 911, "symmetry": "Au (∥ b)", "relative_intensity": 2, "raman_active": false, "kinetic_energy": "O 80%, Se 20%", "motion": "stretches Se–O antisymmetrically"}]}, "structure": {"cell": {"a": 6.691, "b": 7.088, "c": 8.316, "beta": 127.12}, "sites": [["Ca", "4e", 0.1876, 0.149, 0.2788], ["Se", "4e", 0.3107, 0.6621, 0.195], ["O", "4e", 0.1197, 0.6546, 0.607], ["O", "4e", 0.1772, 0.5008, 0.2438], ["O", "4e", 0.3432, 0.6018, 0.0208], ["O", "4e", 0.3993, 0.2095, 0.1131]], "relaxed_in": "r²SCAN", "starting_structure": "a calculated one from the Materials Project"}, "ground_state": {"method": "r²SCAN", "program": "dft", "energy_above_hull_meV_per_atom": 8, "magnetic_order": "none"}, "notes_on_the_results": {"notes": ["The second strongest line, at 840 cm⁻¹, is 89% as strong as the strongest, so a small error could make them change places.", "The Born charges, as means over directions and each element's atoms, are 2.63 for Ca, 3.37 for Se and −1.50 for O. A line's dipole needn't follow from the mean Born charges, since their principal values run from −2.21 to −0.96 for O.", "The remaining notes are on the crystal's structure and ground state.", "The crystal lies 8 meV per atom above another structure of this formula, one from the Materials Project in space group Cmce."]}, "run_times": {"this_property": ["r²SCAN DFPT Γ-point phonons, permittivity and Born charges with their ground state (24 atoms, 36 k-points, further k-points of its own for the field's response): 80 s on 16 vCPUs (Intel Xeon)."]}}